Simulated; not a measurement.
{"formula": "Y2Pt4GaSn3", "space_group": "P-4m2", "property": "vacancy", "of": {"defect": "Ga vacancy", "charge": 0}, "method": {"name": "r²SCAN supercell, relaxed in a fixed cell", "program": "dft", "known_error": "In 25 pure metals the vacancy's energy was 0.3 eV from the measured one on average and up to 1.1 eV off; no alloy or metallic compound was checked, and of magnetic compounds only two oxides, whose O vacancies were 0.3 and 0.9 eV too high."}, "notes": ["The values leave out spin–orbit coupling."], "values": {"formation_energy_with_its_atom_put_in_its_element_eV": null, "element_as": null, "change_of_net_moment_muB": null}, "structure": {"cell": {"a": 4.392, "c": 10.838}, "sites": [["Y", "2g", 0, 0.5, 0.254], ["Pt", "1a", 0, 0, 0], ["Pt", "1b", 0.5, 0.5, 0], ["Pt", "2g", 0, 0.5, 0.6289], ["Ga", "1c", 0.5, 0.5, 0.5], ["Sn", "1d", 0, 0, 0.5], ["Sn", "2g", 0, 0.5, 0.8648]], "relaxed_in": "r²SCAN", "starting_structure": "a guess, made by putting other elements into a known structure and scaling its cell"}, "ground_state": {"method": "r²SCAN", "program": "dft", "energy_above_hull_meV_per_atom": 109, "magnetic_order": "none"}, "notes_on_the_results": {"notes": ["Its energy isn't settled. Of the 29 atoms over 5.1 Å away, it moves 1 by more than the 0.5 Å that is allowed. The largest such move is Pt's 0.60 Å, so the supercell may be too small for it, or the crystal unstable. In a supercell of 50 atoms that repeats every 9.8 Å, the calculation gave 1.66 eV for the vacancy, against α-Ga (space group Cmce). The vacancy is set against the supercell relaxed without it, which lies 0.15 eV under the undistorted crystal. A lone vacancy's energy in this crystal may be very different, so nothing here counts as a value. A learned potential (PET-OMat) finds the crystal itself ready to distort, as DFT does, so DFT started from the undistorted crystal. Other minima weren't looked for, and one may be lower."]}, "run_times": {"this_property": ["The learned potential PET-OMat, relaxations of a supercell with a vacancy (49 atoms, 1 defect position): 59 s on 16 vCPUs (Intel Xeon).", "r²SCAN relaxation in a fixed cell, 2 runs (18 k-points): 72 s (50 atoms, 6 steps) and 1.7 min (49 atoms, 10 steps) on 16 vCPUs (AMD EPYC).", "r²SCAN single point, 4 runs: from 58 s (49 atoms, 18 k-points, spin-polarised) to 4.1 min (49 atoms, 144 k-points) on 16 vCPUs (AMD EPYC), summing to 9.1 min.", "r²SCAN single point, 2 runs (10 atoms): 32 s (90 k-points) and 4.8 min (720 k-points) on 4 vCPUs (Intel Xeon).", "Together these used 3.8 vCPU-hours.", "Its runs, timed or not, include those on the perfect crystal, but not any shared ones behind its element's energy."]}}